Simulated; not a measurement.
{"formula": "C7H7BN2O", "space_group": "P2_1/c", "property": "Bader charges", "method": {"name": "r²SCAN+rVV10, with Bader's analysis of the density", "program": "our DFT code", "known_error": "In our tests on over 100 crystals, our DFT code's and VASP's mean charges of an element differed by 0.01 e in the median, and by about 0.3 e at most, in perchlorates, where our DFT code's match a calculation with all the electrons."}, "notes": ["Sites are numbered by element in the order of the structure's list, and are given only where an element's atoms differ by 0.05 e or more.", "A Bader charge is not an oxidation state: in a salt it's usually smaller, and in an alloy it also counts how the atoms share the space.", "Our own script averages the atoms' charges, and gives any maximum of the density on a bond between two like atoms of a non-metal or metalloid to those atoms.", "The remaining notes are on the crystal's structure and ground state.", "In a crystal of molecules, the gap in r²SCAN+rVV10 was typically 35 to 45% narrower than by G₀W₀ in our tests."], "structure": {"cell": {"a": 7.396, "b": 7.226, "c": 12.182, "beta": 96.57}, "sites": [["C", "4e", 0.0956, 0.2013, 0.4105], ["C", "4e", 0.1082, 0.1878, 0.8175], ["C", "4e", 0.1628, 0.2356, 0.0139], ["C", "4e", 0.1951, 0.0181, 0.828], ["C", "4e", 0.2421, 0.059, 0.0261], ["C", "4e", 0.263, 0.5506, 0.4323], ["C", "4e", 0.3017, 0.5125, 0.6339], ["H", "4e", 0.0339, 0.0653, 0.4009], ["H", "4e", 0.0495, 0.2372, 0.7372], ["H", "4e", 0.1573, 0.1783, 0.5863], ["H", "4e", 0.2108, 0.5636, 0.2549], ["H", "4e", 0.2864, 0.0711, 0.2064], ["H", "4e", 0.4, 0.683, 0.8003], ["H", "4e", 0.4629, 0.5935, 0.094], ["B", "4e", 0.36, 0.7377, 0.4545], ["O", "4e", 0.4122, 0.6406, 0.8783], ["N", "4e", 0.3723, 0.6749, 0.6548], ["N", "4e", 0.3989, 0.7138, 0.0689]], "relaxed_in": "r²SCAN+rVV10", "starting_structure": "a measured one from the Crystallography Open Database"}, "values": {"mean_charges_e": {"C": -0.03, "H": 0.19, "B": 2.25, "O": -1.47, "N": -0.95}, "charges_of_unlike_sites_e": {"C1": -0.02, "C2": -0.05, "C3": -0.03, "C4": -0.05, "C5": -0.02, "C6": -0.67, "C7": 0.6, "H1": 0.04, "H2": 0.04, "H3": 0.04, "H4": 0.05, "H5": 0.07, "H6": 0.63, "H7": 0.48, "N1": -0.82, "N2": -1.09}, "mean_basin_volumes_Å3": {"C": 10.8, "H": 5.3, "B": 2.3, "O": 18.5, "N": 14.3}}, "ground_state": {"method": "r²SCAN+rVV10", "program": "our DFT code", "energy_above_hull_meV_per_atom": 239, "magnetic_order": "none"}, "notes_on_the_results": {"notes": ["The remaining notes are on the crystal's structure and ground state.", "Its volume ends 8% smaller than in the measured structure from which it began. The calculation leaves out thermal and zero-point expansion."]}, "run_times": {"this_property": ["Our DFT code, r²SCAN+rVV10 single point with Bader charges (72 atoms, 60 k-points): 38 s on 16 vCPUs (AMD EPYC)."]}}